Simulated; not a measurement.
{"formula": "HfNi4P2", "space_group": "P4_2/mnm", "property": "plasma frequency and Fermi velocity", "method": {"name": "r²SCAN", "program": "The DFT code and BoltzTraP2 26.3.1", "known_error": "In our tests on 28 metals, its plasma frequencies missed the measured ones by 13% in the median and were mostly too high, most of all in the magnets Fe and FeSn, at 1.7 and 2.6 times the measured."}, "notes": ["BoltzTraP2 interpolated the bands from 315 irreducible k-points. The sums over the Fermi surface are at 300 K, without spin–orbit coupling. The plasma frequency is Drude's, unscreened. All electrons are taken to have one mean free path λ, which isn't calculated. Correlations that make electrons heavier are left out."], "values": {"plasma_frequency_eV": 3.45, "rms_fermi_velocity_1e5_m_per_s": 2.6, "resistivity_times_mean_free_path_1e-16_ohm_m2": 12.0, "lowest_plasma_frequency_eV": 3.38, "highest_plasma_frequency_eV": 3.56, "resistivity_times_mean_free_path_along_best_axis_1e-16_ohm_m2": 11.0, "resistivity_times_mean_free_path_along_worst_axis_1e-16_ohm_m2": 12.5}, "structure": {"cell": {"a": 6.874, "c": 3.53}, "sites": [["Hf", "2a", 0, 0, 0], ["Ni", "8i", 0.1672, 0.5833, 0], ["P", "4f", 0.2805, 0.2805, 0]], "relaxed_in": "r²SCAN", "starting_structure": "a calculated one from the Materials Project"}, "ground_state": {"method": "r²SCAN", "program": "dft", "energy_above_hull_meV_per_atom": 0, "magnetic_order": "none"}, "notes_on_the_results": {"notes": ["The plasma frequency is 3.38 eV in the ab plane and 3.56 along c, with a root mean square of 3.45.", "The resistivity times λ is 12.5 × 10⁻¹⁶ Ω m² in the ab plane and 11.0 along c, with a harmonic mean of 12.0."]}, "run_times": {"this_property": ["r²SCAN single point with band energies (14 atoms, 252 k-points, bands at 60 k-points): 25 s on 4 vCPUs (AMD EPYC).", "r²SCAN single point with band energies, 4 runs (14 atoms, 252 k-points): from 14 s (bands at 130 k-points) to 18 s (bands at 320 k-points) on 16 vCPUs (AMD EPYC), summing to 62 s.", "BoltzTraP2, band interpolation and Boltzmann transport, 3 runs (14 atoms, 9 bands): from 3 s (60 irreducible k-points) to 5 s (315 irreducible k-points) on 4 vCPUs (AMD EPYC), summing to 12 s.", "Together these used 19 vCPU-minutes."]}}